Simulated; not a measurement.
{"formula": "MnPdGe", "space_group": "P-62m", "property": "magnetic ground state among collinear orders", "method": {"name": "r²SCAN", "program": "dft", "known_error": "On metals of V to Ni other than oxides and halides in our tests, it told rightly whether a magnet has a net moment or is an antiferromagnet in 82 of 96, made strong magnets' net moments 14% too large on average, and gave moments to 13 of 22 that have no magnetic order."}, "notes": ["The moments are spins alone, and a site's is that within a sphere whose radius is about 0.4 of its atom's shortest bond.", "A label such as Ge1 counts that element's sites, in the structure's order.", "The polarisation is averaged over about 0.1 eV.", "Moments that are too large can reverse the polarisation's sign, as they do in iron.", "In our tests r²SCAN made most magnetic metals' net moments too large, a few by over half. A weak moment can be several times too large, and even a large one may not be real.", "r²SCAN's large moments on Mn made several metals' volumes over 5% too large in our tests."], "caution": "Some of these results are doubtful; see the notes after them.", "values": {"magnetic_order": "ferromagnetic", "kind_of_order_is_decided_in_this_method": true, "net_moment_μB_per_formula_unit": 3.65, "magnetisation_T": 0.92, "site_moments_μB": {"Mn": 3.9, "Pd": -0.04, "Ge1": -0.1, "Ge2": -0.17}, "spin_polarisation_at_fermi_level_percent": 1, "list_of_orders": [{"order": "parallel spins", "energy_meV_per_magnetic_atom": 0}, {"order": "spins opposed in none of the Mn–Mn pairs at 3.46 Å, half at 3.65 Å and none at 4.71 Å", "energy_meV_per_magnetic_atom": 14.7}, {"order": "spins opposed in none of the Mn–Mn pairs at 3.46 Å, all at 3.65 Å and none at 4.71 Å", "energy_meV_per_magnetic_atom": 49}, {"order": "spins opposed in 1/3 of the Mn–Mn pairs at 3.46 Å, none at 3.65 Å and 2/3 at 4.71 Å", "energy_meV_per_magnetic_atom": 80}]}, "measured": ["The measured net moment is 3.5 μB per formula unit, at 6 K (quoted by Thimmaiah et al., arXiv:cond-mat/0703240, 2007).", "A measured moment includes the orbital part, which a calculation without spin–orbit coupling leaves out.", "Measured: net moment 1.17 μB/atom (at 6 K).", "Measured: saturation moment per atom 1.167 μB (powder, 6 K, saturation magnetization)."], "structure": {"cell": {"a": 6.617, "c": 3.653}, "sites": [["Mn", "3f", 0.4112, 0, 0], ["Pd", "3g", 0.7395, 0, 0.5], ["Ge", "1a", 0, 0, 0], ["Ge", "2d", "1/3", "2/3", 0.5]], "relaxed_in": "r²SCAN", "starting_structure": "a measured one from the Crystallography Open Database"}, "ground_state": {"method": "r²SCAN", "program": "dft", "energy_above_hull_meV_per_atom": 0}, "notes_on_the_results": {"notes": ["By their coarse meshes of k-points, the list's energies can be several meV off.", "This is the lowest state found from ten collinear starts. The list's distances and energies, per Mn, are from rougher runs with fewer k-points, on the structure relaxed from parallel spins. With the two compared states relaxed and with the full k-points, the best other state lies 9.1 meV per Mn higher. The best other state turns over less often than the simplest orders do, as with two layers up and two down. Against parallel spins, one of the simplest lies at +40 meV per Mn with the full k-points, and any that had only a rougher run may lie lower. The list leaves out further states, from +95 up."]}}